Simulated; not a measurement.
{"formula": "K5SbO5", "space_group": "C2", "property": "effective masses", "method": {"name": "r²SCAN without spin–orbit coupling or phonons, as the bare bands' conductivity masses, averaged over each edge's carriers at 300 K", "program": "The DFT code and BoltzTraP2 26.3.1", "known_error": "We have no test on bands as narrow as its holes', whose masses depend strongly on the functional, and whose real carriers often hop as small polarons, while in our tests the electrons' masses of 12 semiconductors were 8% off HSE06's."}, "notes": ["A carrier's mass is the harmonic mean over directions.", "The distance to the next band is the least at one k-point, among the states within 0.1 eV of the edge.", "Values are capped at 50 mₑ. A heavier mass is only rough, and the interpolation's noise can make it far too light.", "Coordinates of k are in the reciprocal axes of the conventional cell.", "The remaining notes are on the crystal's structure and ground state.", "The gap in r²SCAN is typically 20 to 30% too narrow, by our tests."], "caution": "The crystal's structure or ground state is in some doubt; see the notes after the results.", "structure": {"cell": {"a": 11.565, "b": 5.496, "c": 7.061, "beta": 110.84}, "sites": [["K", "2a", 0, 0, 0], ["K", "4c", 0.1653, 0.4708, 0.3368], ["K", "4c", 0.1955, 0.4754, 0.8067], ["Sb", "2b", 0, 0.0107, 0.5], ["O", "2b", 0, 0.3608, 0.5], ["O", "4c", 0.1244, 0.9424, 0.3728], ["O", "4c", 0.1347, 0.9577, 0.773]], "relaxed_in": "r²SCAN", "starting_structure": "a calculated one from the Open Quantum Materials Database"}, "values": {"electron_mass_mₑ": 0.49, "electron_masses_by_direction_mₑ": {"at 15° from the normal to the ab plane": 0.46, "at 15° from a": 0.49, "along b": 0.51}, "electron_density_of_states_mass_mₑ": 0.48, "effective_density_of_conduction_states_at_300_K_per_cm3": 8.2e+18, "conduction_bottom_at": "Γ", "distance_to_the_next_conduction_band_eV": 1.97, "hole_mass_mₑ": 5.2, "hole_masses_by_direction_mₑ": {"along c": 1.8, "normal to the bc plane": "over 50", "along b": "over 50"}, "hole_density_of_states_mass_mₑ": 12, "effective_density_of_valence_states_at_300_K_per_cm3": 1.1e+21, "valence_top_at": "zone-boundary point k = (1, 0, −0.5)", "distance_to_the_next_valence_band_eV": 0.42}, "ground_state": {"method": "r²SCAN", "program": "dft", "energy_above_hull_meV_per_atom": 57, "magnetic_order": "none"}, "notes_on_the_results": {"notes": ["Holes, whose edge lies at the zone-boundary point k = (1, 0, −0.5): 1.78 mₑ along c, 92 normal to the bc plane and 190 along b, with a harmonic mean of 5.18. Their density-of-states mass, with all bands and valleys, is 12.4 mₑ. At the edge's own wavevector, the next band lies 0.59 eV lower. Among the states within 0.1 eV of the edge, that vertical distance falls to about 0.42 eV.", "The remaining notes are on the crystal's structure and ground state.", "The crystal lies 57 meV per atom above another structure of this formula, one built by analogy with a form of Na₅TaO₅, in space group C2/c."]}, "run_times": {"this_property": ["r²SCAN single point with band energies, 2 runs (11 atoms, 48 k-points): 10 s (bands at 35 k-points) and 15 s (bands at 72 k-points) on 4 vCPUs (AMD EPYC).", "r²SCAN single point with band energies, 4 runs (11 atoms, 48 k-points): from 10 s to 25 s (both of those: bands at 320 k-points) on 16 vCPUs, summing to 79 s.", "BoltzTraP2, band interpolation and Boltzmann transport (11 atoms, 3 bands, 510 irreducible k-points): 18 s on 4 vCPUs (Intel Xeon).", "Together these used 24 vCPU-minutes."]}}